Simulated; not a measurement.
{"formula": "V4Mn3Fe", "space_group": "Pmmm", "property": "magnetic moments under pressure", "method": {"name": "r²SCAN, from cells of slightly less and more volume with the shape and atoms relaxed, at 0 K", "program": "dft", "known_error": "In our tests of r²SCAN on three strongly magnetic metals, the net moment's fall with pressure was within 12% of the measured one in two of them, but three times too small in YFe₂, and in 29 crystals whose d ln m/d ln V was 1 or more, another meta-GGA found no magnetic order in half, and typically differed by a factor of two in the rest."}, "notes": ["r²SCAN can give V, Cr or Mn moments that are too large, or that the real metal lacks, and may then make it far too soft. In one test, on ten metals in which a third or more of the atoms were of those elements and had at least 1 μB, three bulk moduli were 24 to 43% below the measured ones, and the rest within 18%.", "The remaining notes are on the crystal's structure and ground state.", "r²SCAN puts the magnetic metals Cr, Fe and Co too low in energy beside many of their compounds, so one that has been made can seem unstable, most of all where that element is among its competing phases.", "r²SCAN can give a metal moments that are too large, or that the real one lacks, and can choose the wrong order.", "r²SCAN's large moments on V made several metals' volumes over 5% too large in our tests."], "values": {"log_moment_slope_with_log_volume": 1.67, "hydrostatic_bulk_modulus_GPa": 95.4}, "structure": {"cell": {"a": 2.978, "b": 4.224, "c": 8.458}, "sites": [["V", "1a", 0, 0, 0], ["V", "1c", 0, 0, 0.5], ["V", "2r", 0, 0.5, 0.2535], ["Mn", "1f", 0.5, 0.5, 0], ["Mn", "2s", 0.5, 0, 0.2495], ["Fe", "1h", 0.5, 0.5, 0.5]], "relaxed_in": "r²SCAN", "starting_structure": "a calculated one from the Alexandria database"}, "ground_state": {"method": "r²SCAN", "program": "dft", "energy_above_hull_meV_per_atom": 5, "magnetic_order": "ferrimagnetic"}, "notes_on_the_results": {"notes": ["With 2% less and more volume (steps of 0.02 in ln V), and the shape and atoms relaxed, in the same magnetic order, the pressure changes by +1.97 and −1.84 GPa, which is a bulk modulus of 95.4 GPa. Each 1% of volume changes a by 0.37%, b by 0.32% and c by 0.32%.", "The integral of the spin density's size, which is 2.63 μB per atom, changes by −3.45% when squeezed and by +3.23% when stretched, so d ln m/d ln V is 1.67. The net moment changes by −0.041 and +0.022 μB per formula unit."]}, "run_times": {"this_property": ["r²SCAN relaxation in a fixed cell, 6 runs (8 atoms, 840 k-points, spin-polarised): from 16 s to 38 s (both of those: 3 steps) on 16 vCPUs, summing to 2.3 min."]}}